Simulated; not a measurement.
{"formula": "CuCl5", "space_group": "P2/m", "property": "magnetic ground state among collinear orders", "method": {"name": "r²SCAN+rVV10", "program": "dft", "known_error": "On oxides and halides that come out as metals without a U in our tests, it told rightly whether a magnet has a net moment or is an antiferromagnet in 25 of 44, and gave moments to 32 of 38 that have no magnetic order. Its competing phases and elements may have used any of our builds. Put on one zero, their energies agreed within 0.13 meV per atom in nine of ten, but about one magnetic run in fifty ended in another state."}, "notes": ["The moments are spins alone, and a site's is that within a sphere whose radius is about 0.4 of its atom's shortest bond.", "A label such as Cl3 counts that element's sites, in the structure's order.", "DFT overbinds the Cl₃⁻ ion. In our test of the free ion, Cl⁻ and Cl₂ bind by 1.07 eV in CCSD(T), but by 1.50 in r²SCAN and 1.29 in HSE06. So a crystal that holds it can seem more stable than it is, by about that difference for each ion. In our tests on three salts of Br₃⁻ and I₃⁻, which are measured from the solid halogens, r²SCAN and HSE06 differed by under 0.1 eV, against 0.6 to 0.7 for those of F₃⁻.", "Without a U, r²SCAN+rVV10 can turn an insulating oxide or halide with moments into a metal.", "r²SCAN+rVV10 can give a metal moments that are too large, or that the real one lacks, and can choose the wrong order."], "caution": "Some of these results are doubtful; see the notes after them.", "structure": {"cell": {"a": 5.634, "b": 3.225, "c": 7.712, "beta": 90.73}, "sites": [["Cu", "1a", 0, 0, 0], ["Cl", "1c", 0, 0, 0.5], ["Cl", "2m", 0.2897, 0, 0.3077], ["Cl", "2n", 0.2255, 0.5, 0.8849]], "relaxed_in": "r²SCAN+rVV10", "starting_structure": "a calculated one from the Alexandria database"}, "values": {"magnetic_order": "ferromagnetic", "kind_of_order_is_decided_in_this_method": false, "net_moment_μB_per_formula_unit": 0.88, "magnetisation_T": 0.073, "site_moments_μB": {"Cu": 0.48, "Cl3": 0.12}, "spin_polarisation_at_fermi_level_percent": -9, "list_of_orders": [{"order": "parallel spins", "energy_meV_per_magnetic_atom": 0}, {"order": "spins opposed in none of the Cu–Cu pairs at 3.21 Å, all at 5.63 Å and none at 7.78 Å", "energy_meV_per_magnetic_atom": 2.0}, {"order": "spins opposed in none of the Cu–Cu pairs at 3.21 Å, none at 5.63 Å and all at 7.78 Å", "energy_meV_per_magnetic_atom": 2.7}, {"order": "spins opposed in none of the Cu–Cu pairs at 3.21 Å, all at 5.63 Å and all at 7.78 Å", "energy_meV_per_magnetic_atom": 2.9}, {"order": "spins opposed in all of the Cu–Cu pairs at 3.21 Å, none at 5.63 Å and none at 7.78 Å", "energy_meV_per_magnetic_atom": 18.5}]}, "ground_state": {"method": "r²SCAN+rVV10", "program": "dft", "energy_above_hull_meV_per_atom": 104}, "notes_on_the_results": {"notes": ["By their coarse meshes of k-points, the list's energies can be several meV off.", "The polarisation is averaged over about 0.1 eV, and is negative since it favours the minority spin.", "The crystal's relaxation began in space group P1 with 6 atoms in the primitive cell, and ended within 0.03 Å of the higher symmetry of space group P2/m.", "The magnetic order is undecided, since the lowest states are too close to rank with confidence. One of them has opposed spins and no net moment, and the values are for another.", "This is the lowest state found from 16 collinear starts. The list's distances and energies, per Cu, are from rougher runs with fewer k-points, on the structure relaxed from parallel spins. With the two compared states relaxed and with the full k-points, the best other state lies 2.0 meV per Cu higher. The list leaves out further states, from +19.3 up."]}}